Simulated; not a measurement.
{"formula": "K6MgO4", "space_group": "P6_3mc", "property": "relaxed structure and formation energy", "method": {"name": "r²SCAN", "program": "dft", "known_error": "On oxides and halides in our tests, it missed measured formation enthalpies by 0.07 eV per atom and volumes by 1% on average. Its competing phases and elements may have used one too. Put on one zero, their energies agreed within 0.13 meV per atom in nine of ten, but about one magnetic run in fifty ended in another state."}, "notes": ["A learned potential took the relaxation's first steps, and DFT finished it. No distortion of lower symmetry was looked for, except any that an order of spins or orbitals brings, so the crystal may be unstable against one.", "The hull is built from a list of measured and predicted phases of these elements, in the same method. Most of those were relaxed by a learned potential and then loosely by DFT, which in a few left the potential's cell as it was.", "A label such as K1 counts that element's sites, in the structure's order.", "The formation energy is relative to bcc K, hcp Mg and O₂ molecules.", "The gap in r²SCAN is typically 20 to 30% too narrow, by our tests."], "structure": {"cell": {"a": 8.451, "c": 6.571}, "sites": [["K", "6c", 0.1444, 0.8556, 0], ["K", "6c", 0.4645, 0.5355, 0.322], ["Mg", "2b", "1/3", "2/3", 0.717], ["O", "2b", "1/3", "2/3", 0.0219], ["O", "6c", 0.2016, 0.7984, 0.6172]], "relaxed_in": "r²SCAN", "before_relaxation": {"source": "a calculated one from the Materials Project", "space_group": "P6_3mc", "cell": {"a": 8.449, "c": 6.584}, "sites": [["K", "6c", 0.1441, 0.8559, 0], ["K", "6c", 0.4646, 0.5354, 0.3216], ["Mg", "2b", "1/3", "2/3", 0.7157], ["O", "2b", "1/3", "2/3", 0.021], ["O", "6c", 0.2014, 0.7986, 0.617]]}}, "values": {"formation_energy_eV_per_atom": -1.512, "energy_above_hull_meV_per_atom": 0, "cohesive_energy_eV_per_atom": 3.16, "band_gap_eV": 2.24, "gap_is_direct": true, "least_direct_gap_eV": 2.24, "density_g_per_cm3": 2.64, "volume_Å3_per_atom": 18.47, "magnetic_order": "none", "dimensions_of_bonding": 3, "is_polar": true, "nearest_neighbours_Å": {"Mg–O": 2.0, "K–O": 2.65}, "neighbours": {"K1": "4 O (1 at 2.65, 2 at 2.74 and 1 at 2.77 Å) [KO₄, with angles of 75, 103, 110 and 137°]", "K2": "6 O at 2.73 to 3.24 Å, 2 Mg at 3.04 and 3.23 Å and 6 K (2 at 3.10, 2 at 3.24 and 2 at 3.32 Å)", "Mg": "4 O (1 at 2.00 and 3 at 2.04 Å) [MgO₄ tetrahedron]", "O1": "1 Mg at 2.00 Å and 9 K (3 at 2.75, 3 at 2.77 and 3 at 3.24 Å)", "O2": "1 Mg at 2.04 Å and 7 K at 2.65 to 2.93 Å"}, "lowest_mixture_of_other_formulas": [{"formula": "K2O", "space_group": "Fm-3m", "share_of_atoms": 0.818, "formation_energy_eV_per_atom": -1.167, "structure_is_from": "the Materials Project"}, {"formula": "MgO", "space_group": "Fm-3m", "share_of_atoms": 0.182, "formation_energy_eV_per_atom": -2.973, "structure_is_from": "the Materials Project"}], "energy_above_that_mixture_meV_per_atom": -16}, "notes_on_the_results": {"notes": ["Learned potentials relaxed some other structures of this formula and put them higher, and DFT didn't calculate them. The nearest is in space group P4_2/nmc, and is estimated to lie about 95 meV per atom higher.", "The relaxed crystal is itself among the listed phases, one from the Materials Project, and the Materials Project or the COD lists a sample in its space group.", "No moments survive from a start with parallel spins.", "The band gap is direct, at Γ."]}, "run_times": {"relaxation_and_ground_state": ["r²SCAN single point, 2 runs (22 atoms): 29 s (36 k-points, spin-polarised) and 61 s (150 k-points) on 4 vCPUs (AMD EPYC).", "r²SCAN relaxation (22 atoms, 36 k-points, 5 steps): 28 s on 4 vCPUs (AMD EPYC).", "r²SCAN single point with band energies (22 atoms, 36 k-points, bands at 44 k-points): 16 s on 16 vCPUs (AMD EPYC).", "r²SCAN single point with band energies (22 atoms, 36 k-points, bands at 3 k-points): 21 s on 4 vCPUs (AMD EPYC).", "Together these used 14 vCPU-minutes."]}}